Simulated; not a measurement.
{"formula": "CsHSeO3", "space_group": "P-1", "property": "Bader charges", "method": {"name": "r²SCAN, with Bader's analysis of the density", "program": "our DFT code", "known_error": "In our tests on over 100 crystals, our DFT code's and VASP's mean charges of an element differed by 0.01 e in the median, and by about 0.3 e at most, in perchlorates, where our DFT code's match a calculation with all the electrons."}, "notes": ["A Bader charge is not an oxidation state: in a salt it's usually smaller, and in an alloy it also counts how the atoms share the space.", "Our own script averages the atoms' charges, and gives any maximum of the density on a bond between two like atoms of a non-metal or metalloid to those atoms.", "The remaining notes are on the crystal's structure and ground state.", "The gap in r²SCAN is typically 20 to 30% too narrow, by our tests."], "structure": {"cell": {"a": 5.558, "b": 6.149, "c": 7.099, "alpha": 110.33, "beta": 107.21, "gamma": 91.26}, "sites": [["Cs", "2i", 0.136, 0.3601, 0.2644], ["H", "2i", 0.2646, 0.9073, 0.4609], ["Se", "2i", 0.4437, 0.173, 0.8136], ["O", "2i", 0.2624, 0.8508, 0.2044], ["O", "2i", 0.2679, 0.9053, 0.6017], ["O", "2i", 0.3457, 0.3817, 0.7237]], "relaxed_in": "r²SCAN", "starting_structure": "a calculated one from the Open Quantum Materials Database"}, "values": {"mean_charges_e": {"Cs": 0.9, "H": 0.63, "Se": 1.99, "O": -1.17}, "mean_basin_volumes_Å3": {"Cs": 35.2, "H": 1.7, "Se": 17.6, "O": 17.7}}, "ground_state": {"method": "r²SCAN", "program": "our DFT code", "energy_above_hull_meV_per_atom": 0, "magnetic_order": "none"}, "run_times": {"this_property": ["Our DFT code, r²SCAN single point with Bader charges (12 atoms, 180 k-points): 11 s on 16 vCPUs (AMD EPYC)."]}}